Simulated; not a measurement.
{"material": "amorphous Al₂Mg₂O₅ on Ga₂AsP", "family": "amorphous insulators on silicon, germanium and other cubic channels", "design": {"channel": "Ga2AsP", "host": "Al", "guest": "Mg", "share": 0.5, "nitrogen": 0}, "what": "one periodic stack of amorphous Al₂Mg₂O₅ and Ga₂AsP(001), with two interfaces", "formula": "Al34Ga48Mg34As20O97P20", "method": "A stack is periodic, with two abrupt interfaces on Ga₂AsP(001), and has no native oxide, interlayer, hydrogen or fixed charge. Both of the channel's faces end in Ga. The insulator has just enough extra anions to take the electrons of the faces' cut bonds. The channel is an unstrained, ordered cell of eight atoms, and not a random alloy. The insulator was melted and quenched between the faces by the learned potential PET-MAD, with every mass set to 25 u, under restraints that keep the channel whole, its back bonds free of anions, the anions apart and the film unpolarised. Then r²SCAN relaxed it for up to about eight steps at one k-point, with the channel's inner planes held, and lined up the two sides by the potentials at their atoms. The insulator's edges are medians over 6 cells of the glass alone, which PET-MAD quenched and r²SCAN relaxed. They are from PBE0 with 1/ε∞ of exact exchange, in one snapshot of PET-MAD's zero-point and 300 K vibrations. The channel's edges are HSE06's at r²SCAN's lattice, with the valence edge raised as spin–orbit coupling raises r²SCAN's. The code is our DFT code, but for the channel's lattice and spin–orbit shift and the glass's ε∞, which are VASP's.", "check_against_measurements": {"summary": "This method failed its check, against internal photoemission from one group on 12 channels and photoemission from seven groups on silicon. Between channels, a change in the insulator's conduction edge over the channel's valence edge was 0.68 eV off (root mean square), where 0.5 was allowed and predicting no change gives 0.70. A change of insulator was 0.69 eV off for electrons, against 0.64, and 0.87 for holes, against 0.92. Without silica, both were about twice as far off as predicting no change. Against internal photoemission, the conduction edges of insulators other than silica lay 0.5 eV too low on silicon, on average, and 0.5 eV too high on germanium. Barriers for holes were 0.7 eV too high on average, and Al₂O₃'s and HfO₂'s on silicon 0.9 to 2.3 eV too high. Nine of the alloy channels weren't compared, SiGe among them. The channel's gap, which the barrier for electrons subtracts, is unchecked, as are the density, the permittivity and the bonds.", "properties": {}}, "caveats": ["The potential feels no long-range field, and it sets where the ions near the interface end up, and so the interface's dipole. Melting eight pairs again in r²SCAN moved their mean barriers by up to 0.7 eV, and the standard errors leave that out.", "A stack has a gap if r²SCAN gives it over 0.3 eV at its one k-point. The others are averaged in, and the mean is unsound if they are the majority.", "By our own rule, a cell is partly crystallised if its cations' strongest Bragg peak is over half a perfect crystal's. Glassy ones have 0.15 to 0.4 of it, and some lie between.", "The hybrid's gaps of these glasses can miss those of real films by about 2 eV either way. Silica's is 9.9 eV against a measured 8.9 (Afanas'ev and Stesmans, 2000)."], "this_stack": {"electron_barrier_ev": 1.432, "hole_barrier_ev": 3.346, "r2scan_gap_at_one_k_point_ev": 2.033}, "mean_of_all_stacks": {"electron_barrier_ev": 1.411, "hole_barrier_ev": 3.367, "percent_with_a_gap": 100.0}, "partly_crystallised": false, "strongest_bragg_peak_of_the_cations": 0.152, "mean_atom_of_the_channel_faces": {"bonds_to_insulator_anions": 2.0, "bonds_to_insulator_cations": 0.25, "bonds_along_the_face": 0.0, "share_with_under_four_bonds": 0.0}, "largest_force_left_ev_angstrom": 0.111, "quench_ps": 14.1, "structure_from_learned_potential": {"lattice_angstrom": [[11.115, 0.0, 0.0], [0.0, 11.115, 0.0], [0.0, 0.0, 32.244]], "sites_fractional": [["Ga", 0.0259, 0.0181, 0.4374], ["Ga", 0.2064, 0.2676, 0.4382], ["Ga", 0.0095, 0.5249, 0.4336], ["Ga", 0.2515, 0.7298, 0.4235], ["Ga", 0.5103, 0.0112, 0.4301], ["Ga", 0.7183, 0.2347, 0.437], ["Ga", 0.529, 0.528, 0.4317], ["Ga", 0.7317, 0.7481, 0.4299], ["P", 0.1115, 0.3841, 0.3877], ["As", 0.3637, 0.1401, 0.3955], ["P", 0.1311, 0.8791, 0.3915], ["As", 0.3879, 0.6188, 0.3827], ["P", 0.6237, 0.3741, 0.3909], ["As", 0.8743, 0.1246, 0.3942], ["P", 0.6189, 0.8765, 0.3857], ["As", 0.8766, 0.6358, 0.3884], ["Ga", 0.9983, 0.2467, 0.3465], ["Ga", 0.2509, 0.0071, 0.3473], ["Ga", 0.0076, 0.7551, 0.3452], ["Ga", 0.2432, 0.4953, 0.344], ["Ga", 0.4998, 0.2499, 0.3474], ["Ga", 0.7492, 0.0017, 0.3466], ["Ga", 0.5083, 0.7542, 0.3418], ["Ga", 0.7489, 0.4998, 0.3465], ["P", 0.125, 0.125, 0.3016], ["As", 0.375, 0.375, 0.3016], ["P", 0.125, 0.625, 0.3016], ["As", 0.375, 0.875, 0.3016], ["P", 0.625, 0.125, 0.3016], ["As", 0.875, 0.375, 0.3016], ["P", 0.625, 0.625, 0.3016], ["As", 0.875, 0.875, 0.3016], ["Ga", 0.0044, 0.0, 0.2585], ["Ga", 0.2456, 0.25, 0.2585], ["Ga", 0.0044, 0.5, 0.2585], ["Ga", 0.2456, 0.75, 0.2585], ["Ga", 0.5044, 0.0, 0.2585], ["Ga", 0.7456, 0.25, 0.2585], ["Ga", 0.5044, 0.5, 0.2585], ["Ga", 0.7456, 0.75, 0.2585], ["P", 0.125, 0.375, 0.2154], ["As", 0.375, 0.125, 0.2154], ["P", 0.125, 0.875, 0.2154], ["As", 0.375, 0.625, 0.2154], ["P", 0.625, 0.375, 0.2154], ["As", 0.875, 0.125, 0.2154], ["P", 0.625, 0.875, 0.2154], ["As", 0.875, 0.625, 0.2154], ["Ga", 0.0044, 0.25, 0.1724], ["Ga", 0.2456, 0.0, 0.1724], ["Ga", 0.0044, 0.75, 0.1724], ["Ga", 0.2456, 0.5, 0.1724], ["Ga", 0.5044, 0.25, 0.1724], ["Ga", 0.7456, 0.0, 0.1724], ["Ga", 0.5044, 0.75, 0.1724], ["Ga", 0.7456, 0.5, 0.1724], ["P", 0.125, 0.125, 0.1293], ["As", 0.375, 0.375, 0.1293], ["P", 0.125, 0.625, 0.1293], ["As", 0.375, 0.875, 0.1293], ["P", 0.625, 0.125, 0.1293], ["As", 0.875, 0.375, 0.1293], ["P", 0.625, 0.625, 0.1293], ["As", 0.875, 0.875, 0.1293], ["Ga", 0.013, 0.9932, 0.0876], ["Ga", 0.251, 0.2451, 0.0853], ["Ga", 0.0131, 0.4951, 0.0876], ["Ga", 0.2494, 0.7465, 0.0836], ["Ga", 0.5056, 0.004, 0.0867], ["Ga", 0.7446, 0.2468, 0.0872], ["Ga", 0.5022, 0.5051, 0.0858], ["Ga", 0.7509, 0.7418, 0.0874], ["P", 0.1339, 0.3746, 0.0409], ["As", 0.3885, 0.1321, 0.0404], ["P", 0.1294, 0.8751, 0.0405], ["As", 0.3843, 0.6285, 0.0364], ["P", 0.6282, 0.3808, 0.0465], ["As", 0.8787, 0.1132, 0.0471], ["P", 0.6326, 0.8751, 0.0472], ["As", 0.8869, 0.6179, 0.0461], ["Ga", 0.979, 0.2665, 0.0086], ["Ga", 0.2754, 0.9851, 0.0016], ["Ga", 0.0075, 0.7427, 1.0], ["Ga", 0.278, 0.4741, 0.9958], ["Ga", 0.5135, 0.2763, 0.9982], ["Ga", 0.7823, 0.9594, 0.0045], ["Ga", 0.5052, 0.7882, 0.9982], ["Ga", 0.7712, 0.4783, 0.0048], ["O", 0.3259, 0.7146, 0.4765], ["Mg", 0.3293, 0.6765, 0.8606], ["O", 0.7592, 0.2314, 0.6568], ["O", 0.8383, 0.7158, 0.9019], ["O", 0.4925, 0.9557, 0.8144], ["O", 0.2218, 0.3765, 0.4835], ["O", 0.0369, 0.2579, 0.654], ["O", 0.6331, 0.538, 0.5391], ["O", 0.2735, 0.3357, 0.818], ["O", 0.078, 0.6598, 0.9595], ["O", 0.8, 0.6387, 0.7569], ["Al", 0.3208, 0.8636, 0.6516], ["Al", 0.5393, 0.4114, 0.7482], ["Mg", 0.1511, 0.7349, 0.5093], ["O", 0.1976, 0.1134, 0.5536], ["O", 0.3851, 0.2709, 0.8902], ["Al", 0.7318, 0.3413, 0.6184], ["Mg", 0.5713, 0.553, 0.599], ["Mg", 0.0315, 0.4912, 0.7399], ["Al", 0.3011, 0.7349, 0.7588], ["Mg", 0.0696, 0.4151, 0.5189], ["O", 0.4933, 0.9184, 0.4769], ["O", 0.2054, 0.5742, 0.533], ["O", 0.859, 0.3216, 0.8117], ["O", 0.0773, 0.5267, 0.6838], ["Al", 0.7687, 0.535, 0.7165], ["O", 0.2401, 0.4782, 0.9384], ["Mg", 0.954, 0.9822, 0.8053], ["Mg", 0.9011, 0.8834, 0.8911], ["Al", 0.6905, 0.1772, 0.7029], ["O", 0.5858, 0.0563, 0.6993], ["O", 0.2757, 0.9949, 0.6768], ["O", 0.6716, 0.6866, 0.6133], ["Mg", 0.8261, 0.5312, 0.9018], ["Mg", 0.4646, 0.3244, 0.8354], ["O", 0.75, 0.3199, 0.4858], ["O", 0.5243, 0.7029, 0.8436], ["Mg", 0.0858, 0.6945, 0.823], ["O", 0.1013, 0.9173, 0.5975], ["Mg", 0.1818, 0.4897, 0.82], ["O", 0.8615, 0.8208, 0.9804], ["Al", 0.9118, 0.1632, 0.6605], ["Al", 0.2137, 0.6079, 0.6679], ["Mg", 0.0219, 0.3025, 0.5952], ["O", 0.6897, 0.8236, 0.7964], ["O", 0.8433, 0.1428, 0.7185], ["O", 0.9856, 0.4577, 0.9129], ["O", 0.0041, 0.9572, 0.4902], ["O", 0.0028, 0.0143, 0.6793], ["Al", 0.9788, 0.3012, 0.9111], ["O", 0.4094, 0.3853, 0.9727], ["Al", 0.149, 0.9187, 0.8688], ["Mg", 0.7166, 0.7412, 0.8536], ["Al", 0.9624, 0.5214, 0.6425], ["O", 0.63, 0.1049, 0.4544], ["O", 0.256, 0.6532, 0.8033], ["Al", 0.2739, 0.5376, 0.4839], ["Al", 0.495, 0.458, 0.5279], ["O", 0.044, 0.9729, 0.9077], ["O", 0.7407, 0.0273, 0.9547], ["O", 0.9947, 0.7531, 0.5343], ["O", 0.3099, 0.1384, 0.7594], ["Mg", 0.6535, 0.0142, 0.8322], ["O", 0.6609, 0.6089, 0.4543], ["O", 0.8122, 0.0837, 0.5229], ["Mg", 0.301, 0.2587, 0.5468], ["O", 0.1742, 0.3641, 0.5716], ["O", 0.5091, 0.0085, 0.9108], ["Al", 0.5478, 0.2051, 0.5606], ["O", 0.1047, 0.2256, 0.8922], ["Mg", 0.3263, 0.1158, 0.6349], ["O", 0.4788, 0.301, 0.5249], ["O", 0.3324, 0.2522, 0.6719], ["O", 0.8464, 0.3423, 0.9853], ["Mg", 0.846, 0.495, 0.7989], ["Al", 0.8936, 0.8577, 0.5126], ["O", 0.7262, 0.5562, 0.8509], ["Al", 0.7696, 0.791, 0.7498], ["O", 0.2242, 0.7434, 0.6402], ["O", 0.8323, 0.2616, 0.8962], ["Mg", 0.7532, 0.0205, 0.5796], ["O", 0.6052, 0.5295, 0.7178], ["O", 0.3898, 0.3668, 0.7434], ["O", 0.866, 0.4219, 0.7356], ["O", 0.8772, 0.4105, 0.6151], ["O", 0.1105, 0.1501, 0.4608], ["O", 0.7447, 0.5668, 0.9573], ["O", 0.3595, 0.9526, 0.6026], ["O", 0.5739, 0.0508, 0.5513], ["O", 0.5034, 0.8032, 0.5501], ["Mg", 0.6676, 0.7284, 0.5534], ["O", 0.229, 0.0404, 0.8477], ["Mg", 0.5295, 0.177, 0.903], ["Al", 0.5669, 0.5477, 0.8436], ["Al", 0.5119, 0.9331, 0.5821], ["O", 0.9115, 0.8056, 0.6323], ["Mg", 0.4383, 0.189, 0.7171], ["Al", 0.7656, 0.7218, 0.9504], ["O", 0.3821, 0.8764, 0.9771], ["O", 0.0377, 0.0817, 0.7623], ["O", 0.9638, 0.2727, 0.5386], ["O", 0.618, 0.2048, 0.8498], ["O", 0.5493, 0.4464, 0.8024], ["O", 0.2974, 0.6443, 0.7132], ["Al", 0.233, 0.5078, 0.5844], ["Mg", 0.1943, 0.0221, 0.7291], ["O", 0.4077, 0.4953, 0.5738], ["O", 0.943, 0.4925, 0.484], ["O", 0.9981, 0.1954, 0.9569], ["O", 0.4244, 0.212, 0.5955], ["Al", 0.9367, 0.0164, 0.7273], ["O", 0.2679, 0.826, 0.8845], ["Mg", 0.2412, 0.2095, 0.8587], ["O", 0.0717, 0.5714, 0.6056], ["O", 0.2424, 0.8807, 0.7637], ["Al", 0.2241, 0.9653, 0.5679], ["O", 0.126, 0.3377, 0.7429], ["O", 0.1621, 0.5943, 0.8708], ["Mg", 0.6729, 0.9831, 0.4986], ["O", 0.433, 0.5038, 0.4797], ["O", 0.8908, 0.0716, 0.6147], ["Mg", 0.7695, 0.2069, 0.9504], ["O", 0.7838, 0.8419, 0.472], ["O", 0.721, 0.9055, 0.8789], ["Mg", 0.0452, 0.116, 0.5181], ["Al", 0.5917, 0.915, 0.6735], ["Al", 0.8108, 0.2374, 0.5277], ["O", 0.6014, 0.2725, 0.732], ["O", 0.1515, 0.6102, 0.4515], ["Al", 0.4027, 0.8256, 0.5068], ["Al", 0.7831, 0.223, 0.8442], ["Al", 0.1023, 0.1039, 0.9289], ["O", 0.8376, 0.5954, 0.6703], ["O", 0.2622, 0.8665, 0.5291], ["Mg", 0.9404, 0.2607, 0.7599], ["O", 0.4524, 0.499, 0.8801], ["O", 0.4642, 0.8179, 0.6718], ["O", 0.2786, 0.4845, 0.6404], ["O", 0.888, 0.8927, 0.7542], ["Mg", 0.7629, 0.4983, 0.4915], ["O", 0.6001, 0.2408, 0.9529], ["O", 0.7721, 0.8669, 0.5494], ["Al", 0.5318, 0.8098, 0.8014], ["O", 0.2372, 0.0546, 0.9507], ["O", 0.0235, 0.5465, 0.7976], ["O", 0.6231, 0.9459, 0.6213], ["Al", 0.6403, 0.9386, 0.9239], ["O", 0.0244, 0.8526, 0.8405], ["Al", 0.9808, 0.9485, 0.6299], ["Al", 0.1097, 0.5583, 0.9201], ["Al", 0.7784, 0.7335, 0.6487], ["Mg", 0.1776, 0.3437, 0.6784], ["Mg", 0.0461, 0.7423, 0.5927], ["Mg", 0.4839, 0.668, 0.7066], ["Mg", 0.3299, 0.9986, 0.7994], ["Al", 0.2654, 0.2929, 0.7646], ["O", 0.7082, 0.811, 0.6954], ["Mg", 0.3549, 0.9386, 0.9196], ["O", 0.6221, 0.7966, 0.9524], ["O", 0.8222, 0.0757, 0.828], ["O", 0.5943, 0.4088, 0.63], ["O", 0.4617, 0.7443, 0.76], ["Al", 0.377, 0.4086, 0.918], ["O", 0.7029, 0.2573, 0.5711], ["Mg", 0.4187, 0.3626, 0.6312]]}, "structure_after_r2scan": {"lattice_angstrom": [[11.115, 0.0, 0.0], [0.0, 11.115, 0.0], [0.0, 0.0, 32.244]], "sites_fractional": [["Ga", 0.0202, 0.0158, 0.4364], ["Ga", 0.2001, 0.2665, 0.4378], ["Ga", 0.004, 0.5222, 0.4316], ["Ga", 0.2454, 0.729, 0.4226], ["Ga", 0.5046, 0.0092, 0.4284], ["Ga", 0.7133, 0.233, 0.4357], ["Ga", 0.5214, 0.5264, 0.4304], ["Ga", 0.7264, 0.7467, 0.4279], ["P", 0.1081, 0.3819, 0.3863], ["As", 0.3594, 0.1408, 0.3952], ["P", 0.1275, 0.8791, 0.3907], ["As", 0.3834, 0.62, 0.3817], ["P", 0.6195, 0.3735, 0.3898], ["As", 0.8708, 0.1243, 0.3934], ["P", 0.6153, 0.8761, 0.3843], ["As", 0.8728, 0.6354, 0.387], ["Ga", 0.9965, 0.2442, 0.346], ["Ga", 0.2494, 0.0063, 0.3472], ["Ga", 0.0067, 0.754, 0.345], ["Ga", 0.2411, 0.4941, 0.344], ["Ga", 0.4981, 0.2482, 0.3471], ["Ga", 0.7474, 0.001, 0.3462], ["Ga", 0.5064, 0.7523, 0.3413], ["Ga", 0.746, 0.4983, 0.3464], ["P", 0.125, 0.125, 0.3016], ["As", 0.375, 0.375, 0.3016], ["P", 0.125, 0.625, 0.3016], ["As", 0.375, 0.875, 0.3016], ["P", 0.625, 0.125, 0.3016], ["As", 0.875, 0.375, 0.3016], ["P", 0.625, 0.625, 0.3016], ["As", 0.875, 0.875, 0.3016], ["Ga", 0.0044, 0.0, 0.2585], ["Ga", 0.2456, 0.25, 0.2585], ["Ga", 0.0044, 0.5, 0.2585], ["Ga", 0.2456, 0.75, 0.2585], ["Ga", 0.5044, 0.0, 0.2585], ["Ga", 0.7456, 0.25, 0.2585], ["Ga", 0.5044, 0.5, 0.2585], ["Ga", 0.7456, 0.75, 0.2585], ["P", 0.125, 0.375, 0.2154], ["As", 0.375, 0.125, 0.2154], ["P", 0.125, 0.875, 0.2154], ["As", 0.375, 0.625, 0.2154], ["P", 0.625, 0.375, 0.2154], ["As", 0.875, 0.125, 0.2154], ["P", 0.625, 0.875, 0.2154], ["As", 0.875, 0.625, 0.2154], ["Ga", 0.0044, 0.25, 0.1724], ["Ga", 0.2456, 0.0, 0.1724], ["Ga", 0.0044, 0.75, 0.1724], ["Ga", 0.2456, 0.5, 0.1724], ["Ga", 0.5044, 0.25, 0.1724], ["Ga", 0.7456, 0.0, 0.1724], ["Ga", 0.5044, 0.75, 0.1724], ["Ga", 0.7456, 0.5, 0.1724], ["P", 0.125, 0.125, 0.1293], ["As", 0.375, 0.375, 0.1293], ["P", 0.125, 0.625, 0.1293], ["As", 0.375, 0.875, 0.1293], ["P", 0.625, 0.125, 0.1293], ["As", 0.875, 0.375, 0.1293], ["P", 0.625, 0.625, 0.1293], ["As", 0.875, 0.875, 0.1293], ["Ga", 0.011, 0.9947, 0.0872], ["Ga", 0.2492, 0.2458, 0.0848], ["Ga", 0.0112, 0.4971, 0.087], ["Ga", 0.2478, 0.7467, 0.0833], ["Ga", 0.5045, 0.0048, 0.0864], ["Ga", 0.7431, 0.2475, 0.087], ["Ga", 0.5006, 0.5058, 0.0856], ["Ga", 0.7493, 0.7432, 0.0871], ["P", 0.1296, 0.3743, 0.0401], ["As", 0.3854, 0.1312, 0.0395], ["P", 0.1255, 0.8744, 0.0399], ["As", 0.3811, 0.6275, 0.0354], ["P", 0.6253, 0.3805, 0.0458], ["As", 0.8737, 0.1128, 0.0462], ["P", 0.6292, 0.875, 0.0463], ["As", 0.8832, 0.619, 0.0449], ["Ga", 0.9727, 0.2675, 0.0076], ["Ga", 0.2697, 0.9849, 0.0006], ["Ga", 0.0023, 0.7444, 0.9983], ["Ga", 0.272, 0.4739, 0.9946], ["Ga", 0.5081, 0.277, 0.9975], ["Ga", 0.7767, 0.9602, 0.0028], ["Ga", 0.4994, 0.7883, 0.9974], ["Ga", 0.7659, 0.4794, 0.0034], ["O", 0.3167, 0.7135, 0.4754], ["Mg", 0.3143, 0.6851, 0.857], ["O", 0.745, 0.231, 0.6541], ["O", 0.8289, 0.7164, 0.9001], ["O", 0.4802, 0.956, 0.8124], ["O", 0.2116, 0.3761, 0.4822], ["O", 0.0222, 0.2587, 0.6525], ["O", 0.6218, 0.5377, 0.5365], ["O", 0.2627, 0.3387, 0.8165], ["O", 0.0703, 0.6639, 0.9566], ["O", 0.7894, 0.6383, 0.7542], ["Al", 0.3061, 0.8634, 0.6496], ["Al", 0.5273, 0.4125, 0.7465], ["Mg", 0.1412, 0.7359, 0.5083], ["O", 0.1854, 0.1141, 0.5508], ["O", 0.3715, 0.267, 0.8895], ["Al", 0.7183, 0.3423, 0.6165], ["Mg", 0.5561, 0.5541, 0.5971], ["Mg", 0.0176, 0.4922, 0.7382], ["Al", 0.2872, 0.7385, 0.7563], ["Mg", 0.059, 0.4168, 0.5182], ["O", 0.4843, 0.9163, 0.4746], ["O", 0.1924, 0.5734, 0.5309], ["O", 0.8446, 0.3231, 0.81], ["O", 0.0649, 0.5264, 0.6815], ["Al", 0.756, 0.5345, 0.7144], ["O", 0.2339, 0.4794, 0.9369], ["Mg", 0.9399, 0.9849, 0.8039], ["Mg", 0.8913, 0.8844, 0.8905], ["Al", 0.6758, 0.1776, 0.7002], ["O", 0.5707, 0.0577, 0.6959], ["O", 0.2601, 0.9948, 0.6741], ["O", 0.6596, 0.6859, 0.6112], ["Mg", 0.8168, 0.5323, 0.9002], ["Mg", 0.4546, 0.3284, 0.836], ["O", 0.7413, 0.3197, 0.484], ["O", 0.5066, 0.7003, 0.8417], ["Mg", 0.0713, 0.6964, 0.8214], ["O", 0.0867, 0.9187, 0.5944], ["Mg", 0.169, 0.4917, 0.818], ["O", 0.8562, 0.823, 0.9782], ["Al", 0.8974, 0.163, 0.6589], ["Al", 0.2005, 0.6093, 0.6658], ["Mg", 0.0094, 0.3024, 0.5938], ["O", 0.6762, 0.8189, 0.795], ["O", 0.8278, 0.1411, 0.7156], ["O", 0.978, 0.4597, 0.9108], ["O", 0.9964, 0.956, 0.4888], ["O", 0.9901, 0.0135, 0.6778], ["Al", 0.9692, 0.3028, 0.9105], ["O", 0.4016, 0.3838, 0.9719], ["Al", 0.1362, 0.9235, 0.8664], ["Mg", 0.7067, 0.7427, 0.8522], ["Al", 0.9491, 0.5207, 0.6406], ["O", 0.6265, 0.1009, 0.4512], ["O", 0.2406, 0.657, 0.8004], ["Al", 0.2645, 0.5364, 0.4827], ["Al", 0.4849, 0.4555, 0.5259], ["O", 0.0336, 0.9771, 0.9057], ["O", 0.732, 0.0281, 0.9532], ["O", 0.9837, 0.7507, 0.5323], ["O", 0.2968, 0.1411, 0.7569], ["Mg", 0.6388, 0.0171, 0.8322], ["O", 0.6558, 0.6064, 0.4511], ["O", 0.8032, 0.0847, 0.5211], ["Mg", 0.2893, 0.2589, 0.5453], ["O", 0.1626, 0.3636, 0.5703], ["O", 0.4998, 0.0076, 0.9092], ["Al", 0.5355, 0.2047, 0.5589], ["O", 0.0946, 0.2276, 0.8911], ["Mg", 0.3153, 0.1155, 0.6336], ["O", 0.4678, 0.2988, 0.5223], ["O", 0.3178, 0.2534, 0.6696], ["O", 0.8416, 0.3443, 0.9834], ["Mg", 0.8322, 0.4961, 0.7973], ["Al", 0.8845, 0.8562, 0.5107], ["O", 0.7159, 0.5587, 0.8489], ["Al", 0.7565, 0.7902, 0.7483], ["O", 0.2092, 0.7436, 0.637], ["O", 0.8233, 0.263, 0.895], ["Mg", 0.7421, 0.0188, 0.578], ["O", 0.5923, 0.5304, 0.7158], ["O", 0.3779, 0.368, 0.7414], ["O", 0.8533, 0.4208, 0.7329], ["O", 0.8633, 0.411, 0.6126], ["O", 0.1017, 0.1495, 0.4587], ["O", 0.7378, 0.5679, 0.956], ["O", 0.3468, 0.953, 0.6004], ["O", 0.5619, 0.0505, 0.5493], ["O", 0.4919, 0.8034, 0.5484], ["Mg", 0.6561, 0.7286, 0.5522], ["O", 0.2123, 0.0444, 0.8436], ["Mg", 0.5183, 0.1765, 0.9026], ["Al", 0.5571, 0.5472, 0.8419], ["Al", 0.4998, 0.9334, 0.5805], ["O", 0.8976, 0.8063, 0.6299], ["Mg", 0.4246, 0.194, 0.7153], ["Al", 0.7592, 0.7226, 0.9493], ["O", 0.3758, 0.8756, 0.976], ["O", 0.0216, 0.0853, 0.7603], ["O", 0.9524, 0.2738, 0.5368], ["O", 0.6062, 0.2064, 0.8493], ["O", 0.5388, 0.4467, 0.8004], ["O", 0.2835, 0.6481, 0.7107], ["Al", 0.2195, 0.5082, 0.5829], ["Mg", 0.1802, 0.0248, 0.7268], ["O", 0.3946, 0.4939, 0.5706], ["O", 0.935, 0.4911, 0.4814], ["O", 0.9897, 0.1958, 0.9559], ["O", 0.4116, 0.2119, 0.5935], ["Al", 0.9223, 0.0166, 0.7257], ["O", 0.2563, 0.8325, 0.8818], ["Mg", 0.229, 0.2114, 0.8568], ["O", 0.0572, 0.5697, 0.603], ["O", 0.2289, 0.8839, 0.7611], ["Al", 0.2117, 0.9666, 0.5659], ["O", 0.1151, 0.3406, 0.7416], ["O", 0.1537, 0.5962, 0.8689], ["Mg", 0.666, 0.9822, 0.4972], ["O", 0.4231, 0.502, 0.4774], ["O", 0.8787, 0.0713, 0.613], ["Mg", 0.7616, 0.2078, 0.9497], ["O", 0.7806, 0.8433, 0.4685], ["O", 0.7101, 0.9062, 0.8775], ["Mg", 0.0319, 0.1165, 0.5166], ["Al", 0.578, 0.9147, 0.6715], ["Al", 0.7992, 0.238, 0.5267], ["O", 0.5889, 0.2744, 0.7293], ["O", 0.1465, 0.6063, 0.448], ["Al", 0.3923, 0.8263, 0.5054], ["Al", 0.771, 0.2248, 0.8433], ["Al", 0.0941, 0.1058, 0.928], ["O", 0.8249, 0.5949, 0.6681], ["O", 0.2515, 0.8689, 0.5267], ["Mg", 0.9246, 0.2606, 0.7585], ["O", 0.4537, 0.485, 0.879], ["O", 0.4502, 0.8181, 0.669], ["O", 0.2677, 0.4883, 0.6379], ["O", 0.8734, 0.8936, 0.7528], ["Mg", 0.7549, 0.4976, 0.4898], ["O", 0.5923, 0.2412, 0.9516], ["O", 0.7589, 0.8674, 0.5456], ["Al", 0.5185, 0.8095, 0.7999], ["O", 0.2285, 0.0538, 0.9497], ["O", 0.0093, 0.5477, 0.7961], ["O", 0.6118, 0.9441, 0.6192], ["Al", 0.6311, 0.9389, 0.923], ["O", 0.0116, 0.8549, 0.8388], ["Al", 0.969, 0.9484, 0.6283], ["Al", 0.103, 0.5592, 0.9185], ["Al", 0.7656, 0.7332, 0.6471], ["Mg", 0.163, 0.3436, 0.6776], ["Mg", 0.0339, 0.7418, 0.5912], ["Mg", 0.4708, 0.6696, 0.7049], ["Mg", 0.3176, 0.001, 0.7968], ["Al", 0.254, 0.2953, 0.7633], ["O", 0.6948, 0.8111, 0.6935], ["Mg", 0.3452, 0.9378, 0.9189], ["O", 0.6152, 0.7967, 0.9511], ["O", 0.8074, 0.078, 0.826], ["O", 0.5799, 0.4089, 0.6273], ["O", 0.4475, 0.7473, 0.7579], ["Al", 0.3695, 0.4047, 0.9173], ["O", 0.6898, 0.2586, 0.569], ["Mg", 0.4045, 0.3631, 0.6292]]}, "definitions": "The barrier for holes is the channel's valence edge less the insulator's, and that for electrons is the insulator's conduction edge less the channel's. By our own rule, the glass's valence edge passes over one filled level for every 20 anions, which in oxides usually puts it 0.2 to 0.7 eV under the highest, and with nitrogen can put it further. Its conduction edge passes over up to as many empty levels that are spread over fewer than ten atoms.", "run_times": ["r²SCAN and HSE06 on the channel's crystal in our DFT code (8 atoms): 49 s on 16 vCPUs (AMD EPYC).", "melt, quench and vibrations of the glass with PET-MAD, 6 runs (126 atoms): 1,269 to 2,663 s each on 4 vCPUs (AMD EPYC, Intel Xeon).", "r²SCAN relaxation of the glass in our DFT code, 6 runs (126 atoms): 90 to 244 s each on 16 vCPUs (AMD EPYC, Intel Xeon).", "levels of the glass in our DFT code, once with HSE06 and twice with dielectric-dependent PBE0, 6 runs (126 atoms): 185 to 324 s each on 16 vCPUs (AMD EPYC).", "melt and quench of the insulator on the channel with PET-MAD, 10 runs (253 atoms): 634 to 1,503 s each on 16 vCPUs (AMD EPYC, Intel Xeon).", "r²SCAN relaxation of the stack in our DFT code, 10 runs (253 atoms): 143 to 436 s each on 16 vCPUs (AMD EPYC, Intel Xeon)."]}